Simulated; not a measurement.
{"formula": "Sr3HgBr8", "space_group": "R-3m", "property": "spin–orbit splittings at the band edges", "method": {"name": "r²SCAN with spin–orbit coupling", "program": "dft", "known_error": "In our tests on 11 semiconductors with no atom heavier than tellurium, r²SCAN's split-off energies were typically 5% under the measured ones (in Carrier and Wei, arXiv:cond-mat/0403409), while its gaps are usually too narrow, and its spin splittings have had only one test against measurement (Sakano et al., arXiv:1205.3005)."}, "notes": ["The bands, and so the gap, were made self-consistent with spin–orbit coupling, with no atom moved.", "The crystal has an inversion, which with time reversal keeps every level twofold, so no band's spins are split.", "The remaining notes are on the crystal's structure and ground state.", "The gap of a halide in r²SCAN+rVV10 is typically 25 to 35% too narrow, by our tests."], "structure": {"cell": {"a": 8.881, "c": 18.215}, "sites": [["Sr", "9d", 0.5, 0, 0.5], ["Hg", "3b", 0, 0, 0.5], ["Br", "6c", 0, 0, 0.2521], ["Br", "18h", 0.1564, 0.8436, 0.5854]], "relaxed_in": "r²SCAN+rVV10", "starting_structure": "a calculated one from the Alexandria database"}, "values": {"r²SCAN_gap_without_the_coupling_eV": 2.11, "r²SCAN_gap_with_the_coupling_eV": 2.04, "valence_top_at": "Γ", "conduction_bottom_at": "Γ", "valence_spin_splitting_meV": 0, "valence_spin_splitting_coefficient_α_eV_Å": 0, "conduction_spin_splitting_meV": 0, "conduction_spin_splitting_coefficient_α_eV_Å": 0}, "ground_state": {"method": "r²SCAN+rVV10", "program": "dft", "energy_above_hull_meV_per_atom": 72, "magnetic_order": "none"}, "notes_on_the_results": {"notes": ["Without the coupling, the valence edge at Γ has three levels within 117 meV. With it, the second pair of levels there lies 86 meV lower than the first, and the third 118 meV lower. The closest fit to one threefold level has a split-off energy of 78 meV, with the reverse of the coupling's sign in p orbitals. That doesn't count as a value, since the fit misses one of the levels by 37 meV.", "Without the coupling, the conduction edge isn't a threefold level that lies clear of the other bands, so it gets no split-off energy."]}, "run_times": {"this_property": ["r²SCAN single point, 2 runs (12 atoms): 7 s (3×3×3 k-mesh) and 13 s (98 k-points) on 4 vCPUs (Intel Xeon).", "r²SCAN single point with band energies, 4 runs (12 atoms, 3×3×3 k-mesh): from 13 s (bands at 7 k-points) to 21 s (bands at 26 k-points) on 4 vCPUs (Intel Xeon), summing to 73 s.", "r²SCAN+SOC single point with band energies (12 atoms, 3×3×3 k-mesh, with a search for the band edges over many further k-points): 10 s on 16 vCPUs (Intel Xeon).", "Together these used 8.9 vCPU-minutes."]}}